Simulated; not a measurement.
{"formula": "Mg3ZnO4", "space_group": "Pm-3m", "property": "electronic permittivity and Born charges", "method": {"name": "HSE06 perturbation theory, with the ions held, on the structure from r²SCAN", "program": "dft", "known_error": "In our tests of HSE06 on 19 crystals without moments, the electronic permittivity was typically 2% from the measured one, and at worst 35% too low."}, "notes": ["The indices and the reflectance, at normal incidence, hold well below the gap and above the vibrations, and the polarisability is by Clausius and Mossotti's relation.", "Tensors have x along a and y in the plane of a and b, and a Born tensor is that of the atom at its site's listed position, with a row for each direction of the field. An element's sites are numbered in the structure's order.", "The structure's stability wasn't tested in HSE06.", "The remaining notes are on the crystal's structure and ground state.", "The gap in r²SCAN is typically 20 to 30% too narrow, by our tests."], "structure": {"cell": {"a": 4.223}, "sites": [["Mg", "3c", 0, 0.5, 0.5], ["Zn", "1a", 0, 0, 0], ["O", "1b", 0.5, 0.5, 0.5], ["O", "3d", 0.5, 0, 0]], "relaxed_in": "r²SCAN", "starting_structure": "a calculated one from the Materials Project"}, "values": {"electronic_permittivity": 3.33, "refractive_index": 1.83, "principal_refractive_indices": [1.826, 1.826, 1.826], "birefringence": 0.0, "reflectance_below_the_gap": 0.085, "electronic_polarisability_Å3_per_formula_unit": 7.86, "electronic_permittivity_tensor": [[3.33, 0, 0], [0, 3.33, 0], [0, 0, 3.33]], "born_charges_e": [{"site": "Mg", "mean": 2.01, "tensor": [[2.0, 0, 0], [0, 2.02, 0], [0, 0, 2.02]]}, {"site": "Zn", "mean": 2.36}, {"site": "O1", "mean": -1.98}, {"site": "O2", "mean": -2.14, "tensor": [[-2.48, 0, 0], [0, -1.97, 0], [0, 0, -1.97]]}]}, "ground_state": {"method": "r²SCAN", "program": "dft", "energy_above_hull_meV_per_atom": 22, "magnetic_order": "none"}, "run_times": {"this_property": ["HSE06 single point (8 atoms, 32 k-points): 7 s on 16 vCPUs (AMD EPYC).", "HSE06 DFPT permittivity and Born charges with their ground state (8 atoms, 32 k-points, 32-point k-mesh for the field's response in a reduced basis, 384-point k-mesh for the sum of the electric susceptibility, 3×3×3 k-mesh for the exact exchange in that response): 69 s on 16 vCPUs (AMD EPYC).", "Together these used 20 vCPU-minutes."]}}